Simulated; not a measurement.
{"formula": "Zn4B6O13", "space_group": "I-43m", "property": "point defect", "of": {"defect": "Li on Zn's site"}, "method": {"name": "r²SCAN supercell at one k-point, searched from several starting structures in PBEsol, corrected for its size, and set against HSE06's band edges", "program": "VASP 6.6.1, with our DFT code for the band edges and the permittivity, and pydefect 0.10.1 for the correction", "known_error": "Twenty-four acceptors' levels were 0.26 eV from measured ones on average, and mostly too deep, and localised holes were up to 0.8 eV too deep; formation energies were 0.5 eV off for Schottky and Frenkel pairs, nearly all in halides, and a like calculation of neutral oxygen vacancies was 0.8 eV off."}, "notes": ["Charges from +1 to −1 were calculated, in a supercell of 92 atoms whose images lie 10.6 Å apart. There, at one mean-value k-point, away from Γ, VASP relaxed ten defect structures with PBEsol, and then, with r²SCAN, the best at each charge that the defect held. A relaxation stops, often at its first step in the second functional, once it is predicted to gain under 4 meV more in the first or 8 meV in the second, and that gain is counted. One that runs out of steps may have up to 50 meV left. The size correction (after Kumagai and Oba) uses a static permittivity of 7.3.", "The remaining notes are on the crystal's structure and ground state.", "The gap in r²SCAN is typically 20 to 30% too narrow, by our tests."], "caution": "Some of these results are doubtful; see the notes after them.", "values": {"host_band_gap_eV": 5.48, "stable_charges": [0, -1], "further_charges_may_be_stable": true, "transition_levels": [{"charges": "0/-1", "above_valence_band_eV": 1.6, "below_conduction_band_eV": 3.87, "kind": "hole localised at the defect"}], "formation_energy_with_fermi_level_at_valence_band_top_eV": {"0": 1.36, "-1": 2.97}, "formation_energy_with_fermi_level_in_mid_gap_eV": 0.23, "growth_for_these_energies": {"favours_the_defect": "most", "chemical_potentials_from_elements_at_0_K_eV": {"Li": -3.12, "Zn": -2.3}, "in_equilibrium_with": ["O₂ gas at 1000 K and 1 bar", "solid LiBO₂ from the Materials Project", "solid Li₃B₇O₁₂ from the Materials Project"]}, "unpaired_electrons": {"0": 1, "-1": 0}, "capture_of_a_carrier": {"charge_before": 0, "captures": "electron", "zero_phonon_line_eV": 3.87, "relaxation_energy_eV": 1.3, "mean_phonon_energy_meV": 110, "huang_rhys_factor": 11.8, "classical_barrier_to_nonradiative_capture_eV": 1.27, "emission_peak_if_radiative_eV": 2.57, "emission_width_at_300_K_eV": 0.91}}, "structure": {"cell": {"a": 7.462}, "sites": [["Zn", "8c", 0.1527, 0.1527, 0.1527], ["B", "12d", 0.25, 0.5, 0], ["O", "2a", 0, 0, 0], ["O", "24g", 0.14, 0.14, 0.4151]], "relaxed_in": "r²SCAN", "starting_structure": "a measured one from the Crystallography Open Database"}, "ground_state": {"method": "r²SCAN", "program": "our DFT code", "energy_above_hull_meV_per_atom": 0, "magnetic_order": "none"}, "notes_on_the_results": {"notes": ["Aligned by the mean electrostatic potential, HSE06's valence-band top lies 0.92 eV below r²SCAN's, and its conduction-band bottom 0.46 eV above r²SCAN's, whose gap is 4.10 eV with the supercell's settings. Unless it is said below, a deep level stays put while those edges move, so its depth changes by that edge's shift.", "At the level (0/−1) the hole is localised on a single O (one with 2 B and 1 Li neighbours). Its energy is taken from the orbital that it empties, in the distorted cell with that orbital filled, since r²SCAN would spread it out, and moves with the valence-band top from r²SCAN to HSE06. It isn't known whether the defect can turn positive, since no starting structure put a second hole into the first one's distortion.", "At a charge of −1, it has 4 O at 1.92 to 2.09 Å, where Zn had 4 O at 1.97 Å. At a charge of 0 the defect has the localised hole. 72% of its orbital is on one O, with 17% in all on two more O nearby. The first O's 2 bonds to B, of 1.44 Å, lengthen by 0.10 Å, and its bond to Li, of 1.92 Å, lengthens by 0.19 Å.", "At a charge of 0 the defect can capture an electron from the conduction-band bottom, which frees 3.87 eV. The atoms then move, by 1.4 amu^½ Å in mass-weighted distance, and give 1.30 eV to phonons, so the emission peaks at 2.57 eV. Of that relaxation, 0.36 eV is the correction for the cell's size, mostly for the ions' polarisation beyond it. The motion and its forces are only those within the cell. By the forces that set off that motion, the phonons' mean energy is 110 meV, and so the Huang–Rhys factor is 12. That makes the band 0.89 eV wide at half its height in the cold, and 0.91 eV at 300 K. The two states' parabolas cross 1.3 eV up, which is the classical barrier to capture without light. Any error in HSE06's gap passes into these energies. Stiff modes rule the phonons' mean energy, so the Huang–Rhys factor is a lower bound. In our tests in GaN, this method's emission peaks were 0.15 to 0.9 eV too low.", "At a charge of +1, r²SCAN's own state would be stable. It is left out, since this method can't put a further hole's energy on the same footing as the trapped first one's, so the defect may well turn positive.", "These further numbers aren't settled. A state at a charge of +1 isn't counted, since this method can't put a further, loosely held hole on the same footing as the trapped first one. If it is counted, then by r²SCAN's own states, at +1, 0 and −1, without the trapped one, (+1/−1) lies 1.01 eV above the valence-band top.", "By this method a hole also traps itself in the perfect crystal, by 0.63 eV, so no more than the rest of its depth binds it to the defect.", "O₂ is taken as no richer than at 1000 K and 1 bar, and all else is at 0 K. With the Fermi level less than 2.51 eV below the conduction-band bottom its energy is below zero, so it would form until it had pushed the Fermi level back.", "Only the nearest neighbours are listed, so longer bonds may be left out. HSE06 often makes so wide a gap too narrow, by a few tenths of an eV or, in the widest, by over 2 eV, so levels may lie further from one edge or both than is given, and one just inside the true gap may be missed. The edges' error also passes into the formation energies of charged states, and of those with a shallow or localised carrier."]}, "run_times": {"this_property": ["Our DFT code, r²SCAN single point (23 atoms, 4×4×4 k-mesh): 10 s on 4 vCPUs (AMD EPYC).", "Our DFT code, HSE06 single point with band energies (23 atoms, 3×3×3 k-mesh, bands at 1 k-point): 18 s on 16 vCPUs (AMD EPYC).", "Our DFT code, r²SCAN single point with band energies (23 atoms, 5×5×5 k-mesh, bands at 4 k-points): 12 s on 4 vCPUs (AMD EPYC).", "Our DFT code, r²SCAN DFPT Γ-point phonons, permittivity and Born charges with their ground state (23 atoms, 4×4×4 k-mesh, further k-points of its own for the field's response): 81 s on 4 vCPUs (AMD EPYC 9R45).", "pydefect, finite-size charge corrections, 16 runs: 2 to 5 s each on 4 vCPUs (AMD EPYC), summing to 47 s.", "Its runs, timed or not, include those on the perfect crystal, and any on an element, but not those behind its hull of competing phases."]}}